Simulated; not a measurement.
{"formula": "Tl3MoF6", "space_group": "R-3m", "property": "magnetic ground state among collinear orders", "method": {"name": "r²SCAN+U (U = 2.7 eV on Mo)", "program": "dft", "known_error": "On oxides and halides with a U in our tests, it told rightly whether a magnet has a net moment or is an antiferromagnet in 158 of 184, missed measured ordered moments by 0.3 μB on average, and gave an order to 10 of 11 that really have none. Its competing phases and elements may have used any of our builds. Put on one zero, their energies agreed within 0.13 meV per atom in nine of ten, but about one magnetic run in fifty ended in another state."}, "notes": ["The moments are spins alone, and a site's is that within a sphere whose radius is about 0.4 of its atom's shortest bond. That holds only a third to three quarters of a 4d or 5d ion's spin.", "A label such as Mo1 counts that element's sites, in the structure's order.", "The values with spin–orbit coupling rest on a further run, with no atom moved and the spins started along c. All the others leave it out.", "The gap in r²SCAN+U may be too narrow, but a U on Mo or W can also open a gap in a crystal that is really a metal."], "caution": "Some of these results are doubtful; see the notes after them.", "structure": {"cell": {"a": 9.595, "c": 14.114}, "sites": [["Tl", "18h", 0.1247, 0.8753, 0.2222], ["Mo", "3a", 0, 0, 0], ["Mo", "3b", 0, 0, 0.5], ["F", "18h", 0.0979, 0.9021, 0.9079], ["F", "18h", 0.1043, 0.8957, 0.5793]], "relaxed_in": "r²SCAN+U (U = 2.7 eV on Mo)", "starting_structure": "a calculated one from the Alexandria database"}, "values": {"magnetic_order": "ferromagnetic", "kind_of_order_is_decided_in_this_method": false, "net_moment_μB_per_formula_unit": 3.0, "magnetisation_T": 0.19, "site_moments_μB": {"Mo1": 1.78, "Mo2": 1.74, "F2": 0.03}, "with_spin_orbit": {"sizes_of_spin_moments_μB": {"Mo": 1.75}, "net_spin_moment_μB_per_formula_unit": 3.0}, "without_it_on_the_same_k_points": {"sizes_of_spin_moments_μB": {"Mo": 1.76}, "net_spin_moment_μB_per_formula_unit": 3.0}, "list_of_orders": [{"order": "parallel spins", "energy_meV_per_magnetic_atom": 0}, {"order": "spins opposed in half of the Mo1–Mo2 pairs at 6.02 Å, 1/3 of the Mo1–Mo1 pairs at 7.27 Å and 1/3 of the Mo2–Mo2 pairs at 7.27 Å", "energy_meV_per_magnetic_atom": 0.1}, {"order": "spins opposed in 2/3 of the Mo1–Mo2 pairs at 6.02 Å, 2/3 of the Mo1–Mo1 pairs at 7.27 Å and 2/3 of the Mo2–Mo2 pairs at 7.27 Å", "energy_meV_per_magnetic_atom": 0.1}, {"order": "spins opposed in all of the Mo1–Mo2 pairs at 6.02 Å, none of the Mo1–Mo1 pairs at 7.27 Å and none of the Mo2–Mo2 pairs at 7.27 Å", "energy_meV_per_magnetic_atom": 0.1}]}, "ground_state": {"method": "r²SCAN+U", "program": "dft", "energy_above_hull_meV_per_atom": 41}, "notes_on_the_results": {"notes": ["By their coarse meshes of k-points, the list's energies can be several meV off.", "The lowest orders that were compared lie within 1 meV per magnetic atom of each other, so in this method the crystal would order only below about 10 K, if at all, unless other pairs of spins couple more strongly.", "The magnetic order is undecided, since the lowest states are too close to rank with confidence. One of them has opposed spins and no net moment, and the values are for another.", "This is the lowest state found from 12 collinear starts. The list's distances and energies, per Mo, are from rougher runs with fewer k-points, on the structure relaxed from parallel spins. The list leaves out further states, from +0.1 up."]}}